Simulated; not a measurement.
{"formula": "Y4PdSeS2", "space_group": "P2/m", "property": "band gap", "method": {"name": "HSE06, without phonons or spin–orbit coupling", "program": "dft", "known_error": "In our tests HSE06 closed several narrow gaps, of up to 0.3 eV, and an optical one of 0.75 eV. A zero can also be false where the real crystal has a lower symmetry."}, "notes": ["The calculation keeps the crystal's symmetry, so it could miss a gap that needs orbitals or charges to order, or atoms to pair."], "structure": {"cell": {"a": 6.965, "b": 3.936, "c": 6.985, "beta": 108.92}, "sites": [["Y", "2m", 0.2427, 0, 0.7376], ["Y", "2n", 0.2448, 0.5, 0.2532], ["Pd", "1a", 0, 0, 0], ["Se", "1e", 0.5, 0.5, 0], ["S", "1f", 0, 0.5, 0.5], ["S", "1g", 0.5, 0, 0.5]], "relaxed_in": "r²SCAN", "starting_structure": "a calculated one from the Alexandria database"}, "values": {"band_gap_eV": 0.0}, "ground_state": {"method": "r²SCAN", "program": "dft", "energy_above_hull_meV_per_atom": 46, "band_gap_eV": 0.0, "magnetic_order": "none"}, "run_times": {"this_property": ["HSE06 single point with band energies (8 atoms, 80 k-points, bands at 10 k-points): 23 s on 16 vCPUs (AMD EPYC).", "HSE06 single point (8 atoms, 80 k-points): 18 s on 16 vCPUs (AMD EPYC).", "Together these used 11 vCPU-minutes."]}}